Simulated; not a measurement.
{"formula": "C7H12N12O4S", "space_group": "P-1", "property": "Bader charges", "method": {"name": "r²SCAN+rVV10, with Bader's analysis of the density", "program": "our DFT code", "known_error": "In our tests on over 100 crystals, our DFT code's and VASP's mean charges of an element differed by 0.01 e in the median, and by about 0.3 e at most, in perchlorates, where our DFT code's match a calculation with all the electrons."}, "notes": ["Sites are numbered by element in the order of the structure's list, and are given only where an element's atoms differ by 0.05 e or more.", "A Bader charge is not an oxidation state: in a salt it's usually smaller, and in an alloy it also counts how the atoms share the space.", "Our own script averages the atoms' charges, and gives any maximum of the density on a bond between two like atoms of a non-metal or metalloid to those atoms.", "The remaining notes are on the crystal's structure and ground state.", "In a crystal of molecules, the gap in r²SCAN+rVV10 was typically 35 to 45% narrower than by G₀W₀ in our tests."], "structure": {"cell": {"a": 7.162, "b": 7.681, "c": 13.054, "alpha": 81.56, "beta": 86.93, "gamma": 78.13}, "sites": [["C", "2i", 0.0037, 0.2487, 0.0244], ["C", "2i", 0.0481, 0.7503, 0.0802], ["C", "2i", 0.0754, 0.8046, 0.8805], ["C", "2i", 0.179, 0.3047, 0.1466], ["C", "2i", 0.2053, 0.5321, 0.5502], ["C", "2i", 0.2366, 0.8877, 0.8551], ["C", "2i", 0.3294, 0.8233, 0.4487], ["H", "2i", 0.0117, 0.208, 0.2735], ["H", "2i", 0.0985, 0.4813, 0.6023], ["H", "2i", 0.2193, 0.4701, 0.4793], ["H", "2i", 0.2556, 0.365, 0.9887], ["H", "2i", 0.2519, 0.9151, 0.6889], ["H", "2i", 0.3019, 0.8614, 0.0713], ["H", "2i", 0.2988, 0.968, 0.4241], ["H", "2i", 0.3418, 0.5094, 0.5876], ["H", "2i", 0.3509, 0.4163, 0.835], ["H", "2i", 0.3565, 0.7551, 0.3803], ["H", "2i", 0.4478, 0.7827, 0.5021], ["H", "2i", 0.4926, 0.5112, 0.8804], ["O", "2i", 0.1106, 0.8535, 0.6145], ["O", "2i", 0.2262, 0.2888, 0.3457], ["O", "2i", 0.3901, 0.4446, 0.8992], ["O", "2i", 0.4717, 0.4155, 0.3119], ["N", "2i", 0.036, 0.2308, 0.1939], ["N", "2i", 0.0445, 0.711, 0.2455], ["N", "2i", 0.0491, 0.3106, 0.8371], ["N", "2i", 0.1607, 0.3148, 0.0437], ["N", "2i", 0.1918, 0.7813, 0.2168], ["N", "2i", 0.1968, 0.8066, 0.1135], ["N", "2i", 0.3003, 0.9384, 0.7592], ["N", "2i", 0.3219, 0.3678, 0.1809], ["N", "2i", 0.3379, 0.356, 0.2835], ["N", "2i", 0.3437, 0.9359, 0.922], ["N", "2i", 0.4468, 0.0184, 0.7663], ["N", "2i", 0.4714, 0.016, 0.8642], ["S", "2i", 0.1203, 0.7683, 0.5149]], "relaxed_in": "r²SCAN+rVV10", "starting_structure": "a measured one from the Crystallography Open Database"}, "values": {"mean_charges_e": {"C": 0.63, "H": 0.35, "O": -0.92, "N": -0.51, "S": 1.26}, "charges_of_unlike_sites_e": {"C1": 0.51, "C2": 1.06, "C3": 0.51, "C4": 1.67, "C5": -0.23, "C6": 1.08, "C7": -0.2, "H1": 0.58, "H2": 0.1, "H3": 0.1, "H4": 0.59, "H5": 0.58, "H6": 0.57, "H7": 0.1, "H8": 0.11, "H9": 0.61, "H10": 0.12, "H11": 0.08, "H12": 0.63, "O1": -1.35, "O2": -0.55, "O3": -1.24, "O4": -0.54, "N1": -1.31, "N2": -0.09, "N3": -0.69, "N4": -1.33, "N5": -0.06, "N6": -0.86, "N7": -0.86, "N8": -0.72, "N9": 0.65, "N10": -0.71, "N11": -0.06, "N12": -0.09}, "mean_basin_volumes_Å3": {"C": 8.0, "H": 4.1, "O": 16.7, "N": 12.5, "S": 16.4}}, "ground_state": {"method": "r²SCAN+rVV10", "program": "our DFT code", "energy_above_hull_meV_per_atom": 336, "magnetic_order": "none"}, "notes_on_the_results": {"notes": ["The basins leave out 3% of the cell, where the density is under 0.001 electrons per bohr³."]}, "run_times": {"this_property": ["Our DFT code, r²SCAN+rVV10 single point with Bader charges (72 atoms, 60 k-points): 30 s on 16 vCPUs (AMD EPYC)."]}}